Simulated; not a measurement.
{"formula": "TiNb2", "space_group": "I4/mmm", "property": "optical response and colour of a metal", "method": {"name": "r²SCAN", "program": "dft", "known_error": "In our tests on 21 metals, its reflectance near 633 nm missed the measured one by 4 percentage points in the median, but by 19 to 28 in copper, TiN and AuAl₂, and in an earlier test by 38 in VN."}, "notes": ["The spectrum is that of independent particles, without local fields or spin–orbit coupling. The free electrons' damping isn't calculated, but taken as 0.1 eV. The transitions between bands are smeared by 0.1 eV, and their lifetimes, which would smooth peaks and dips, are left out.", "A reflectance is a flat surface's at normal incidence, and the colour is that of its mirror reflection in daylight. They and ε are means over polarisations. The film is free-standing and has that mean ε, and the sunlight is AM1.5G. The sphere is far smaller than the wavelength, and a value for a range is a mean over photon energy.", "The lowest plasmon is taken as the first energy at which ε₁ rises through zero with an ε₂ under 2, or under 5 if that zero is sharp. The strongest peak of energy loss can lie far higher. Over 8 eV ε₁ often grazes zero, so the plasmon can be many eV wide, and another zero could have counted. Its energy hasn't been tested against measurement."], "values": {"unscreened_plasma_energy_of_free_electrons_eV": 6.15, "least_unscreened_plasma_energy_over_polarisations_eV": 4.96, "polarisation_of_plasmon_and_onset": "across c", "lowest_plasmon_eV": 10.6, "interband_onset_eV": null, "reflectance_percent": {"450 nm": 53, "550 nm": 53, "633 nm": 60, "650 nm": 61}, "permittivity_at_633_nm": {"ε1": -6.6, "ε2": 17}, "interband_ε2": {"0.5 eV": 118, "0.75 eV": 49, "1 eV": 54, "1.25 eV": 32, "1.5 eV": 21, "2 eV": 16, "3 eV": 16, "5 eV": 15}, "plasmonic_quality_−ε1/ε2_at_633_nm": 0.4, "colour_CIELAB": {"L*": 79, "a*": 3, "b*": 1, "C*": 4}, "sunlight_absorbed_by_an_opaque_piece_percent": 32, "daylight_through_a_10_nm_film_percent": 25, "width_of_hyperbolic_range_eV": 0.0, "absorption_of_a_small_sphere_in_water_um2_per_um3": {"400 to 700 nm": 15, "700 to 1350 nm": 3.6}, "mean_interband_ε2_from_800_to_2500_nm": 48}, "structure": {"cell": {"a": 3.308, "c": 9.693}, "sites": [["Ti", "2a", 0, 0, 0], ["Nb", "4e", 0, 0, 0.3282]], "relaxed_in": "r²SCAN", "starting_structure": "a calculated one from the Alexandria database"}, "ground_state": {"method": "r²SCAN", "program": "dft", "energy_above_hull_meV_per_atom": 55, "magnetic_order": "none"}, "notes_on_the_results": {"notes": ["The free electrons' plasma energy is 6.15 eV (6.7 across c and 5.0 along c). The plasmon is given for light polarised across c, where the crystal conducts best. That polarisation's ε₁ first rises through zero at 2.31 eV, but with an ε₂ of 17 that is too damped to count as a plasmon. The lowest zero that is sharp, or has little loss, is the plasmon at 10.60 eV.", "Up to 8 eV, the mean ε₂ of the transitions between bands has local peaks of 20 at 4.4 eV and 4.1 at 7.5 eV. For light polarised across c, the ε₂ of the transitions between bands is already over 1 at 0.3 eV, the lowest energy that is looked at, so no onset is given. A clear window, in which it stays under 1 just above the plasmon, is looked for only where the plasmon lies under 5 eV.", "At 633 nm, depending on the polarisation, it reflects 57% across c and 65% along c, a contrast of 8 points.", "The absorption of a small sphere of it in water has no strong, clear peak between 0.5 and 5 eV, but rises to 31 μm² per μm³ by 5 eV. The sphere's plasmon needs ε₁ near −3.5 and a small ε₂.", "From 3.98 eV to 4.46 eV, ε₁ is negative for one polarisation and positive for another, and that is the widest of several such stretches. But to count as hyperbolic it has to be larger in size than ε₂ in both, and no such range is 0.05 eV wide. Within that stretch it comes nearest at 4.29 eV, where ε is −2.6 + 21i across c and 2.3 + 17i along c."]}, "run_times": {"this_property": ["r²SCAN single point with independent-particle optics (3 atoms, 1,125 k-points, 53 bands, k·p interpolation between the k-points): 30 s on 4 vCPUs (AMD EPYC)."]}}